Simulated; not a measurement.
{"formula": "LaY5Sc2", "space_group": "Pbam", "property": "orbital make-up of the electronic states", "method": {"name": "r²SCAN, with Löwdin's projections of the states", "program": "our DFT code", "known_error": "In our tests on 61 crystals, our DFT code and VASP agreed within 0.05 eV on a centre and 1 point on a share nine times in ten, but another choice of orbitals often changes a share by 10 to 60% of itself, and typically moves a centre by 0.1 eV, or by 0.3 for an early metal's d and 0.7 for a metal's p."}, "notes": ["Our DFT code projects the states on free atoms' orbitals, made orthogonal by Löwdin's method, and our own script averages over energy, so counts and shares are approximate.", "A shell's centre is the mean energy of the middle 80% of its filled states, over all its element's atoms, and its marks are the means around their 10% and 90% points. Its count includes its share of the bonds, so a formally empty shell has one too.", "Energies are from the Fermi level, and states are counted down to −12 eV, or −17 for La 5d, Y 4d and Sc 3d. A shell may have gaps between its marks, so its centre is a mean and needn't be a level. Weight in a distant band can pull a mark far out, and the centre too.", "Densities of states are of both spins, and are converged to about 5%, except beside narrow peaks and in dips. Those at the Fermi level are averaged over about 0.1 eV, so beside a steep edge they take in its tail.", "The rest of the states lies in shells that aren't named, such as most elements' outer s, or in no orbital, as between the atoms. Most metals' empty p shells aren't projected on, so their neighbours' counts and shares take in part of that weight.", "The d shells of La, Y and Sc are wide enough to take in part of the neighbours' states, so their weight in the filled states and at the Fermi level can be too high.", "The f shell of La is empty in the free atom, so its count is mixed in from other states, and its weight in the filled states and at the Fermi level depends much on the projection.", "The remaining notes are on the crystal's structure and ground state.", "r²SCAN can give a metal moments that are too large, or that the real one lacks, and can choose the wrong order."], "caution": "The crystal's structure or ground state is in some doubt; see the notes after the results.", "structure": {"cell": {"a": 11.464, "b": 12.26, "c": 7.257}, "sites": [["La", "4g", 0.2467, 0.425, 0], ["Y", "4e", 0, 0, 0.2562], ["Y", "4g", -0.001, 0.7467, 0], ["Y", "4h", -0.0003, 0.2542, 0.5], ["Y", "8i", 0.2498, 0.6712, 0.2578], ["Sc", "4f", 0, 0.5, 0.2716], ["Sc", "4h", 0.2441, 0.4218, 0.5]], "relaxed_in": "r²SCAN", "starting_structure": "a calculated one from the Alexandria database"}, "values": {"filled_shells": {"La 5d": {"electrons_per_atom": 2.7, "centre_eV": -1.02, "lower_mark_eV": -2.1, "upper_mark_eV": -0.2}, "La 4f": {"electrons_per_atom": 0.1, "centre_eV": -0.54, "lower_mark_eV": -1.4, "upper_mark_eV": -0.1}, "Y 4d": {"electrons_per_atom": 2.1, "centre_eV": -0.91, "lower_mark_eV": -2.0, "upper_mark_eV": -0.2}, "Sc 3d": {"electrons_per_atom": 1.6, "centre_eV": -0.77, "lower_mark_eV": -1.8, "upper_mark_eV": -0.2}}, "states_at_the_fermi_level_per_eV_per_atom": 1.02, "mean_states_per_eV_per_atom_in_ranges_from_the_fermi_level": {"−1.5 to 0 eV": 1.26, "−0.3 to 0 eV": 1.27, "0 to 0.3 eV": 1.02, "0 to 1.5 eV": 1.58}, "shares_at_the_fermi_level_percent": {"Y 4d": 54, "Sc 3d": 20, "La 5d": 12, "La 4f": 1, "the rest": 13}, "states_at_the_fermi_level_per_eV_per_atom_of_its_element": {"La 5d": 0.95, "La 4f": 0.11, "Y 4d": 0.88, "Sc 3d": 0.82}}, "ground_state": {"method": "r²SCAN", "program": "our DFT code", "energy_above_hull_meV_per_atom": 74, "magnetic_order": "antiferromagnetic"}, "notes_on_the_results": {"notes": ["Within 1.5 eV of the Fermi level the density of states, per eV and atom and averaged over about 0.1 eV, is highest (2.12) at +1.05 eV. Within 1.5 eV of the Fermi level it is lowest (0.90) at the lower end of that range.", "The remaining notes are on the crystal's structure and ground state.", "In its magnetic order, a distortion shifts atoms by up to 0.04 Å, which is averaged out in the structure that is given."]}, "run_times": {"this_property": ["Our DFT code, r²SCAN single point with density of states (64 atoms, 45 k-points, 144-point k-mesh for the density of states, spin-polarised): 55 min on 32 vCPUs (Intel Xeon)."]}}